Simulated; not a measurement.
{"material": "amorphous SiO₂/largely crystalline HfO₂ with an oxide layer of 50% Be and 50% Zr", "family": "dipole layers between amorphous silica and largely crystalline hafnia", "design": {"dopant": "Zr", "codopant": "Be", "share": 50}, "added_cations_1e14_per_cm2": {"Be": 3.63, "Zr": 3.63}, "method": "Learned potentials made this structure. NEP89 quenched the two films, and PET-MAD relaxed them, and then, with every mass set to 25 u, melted the middle of the stack at 5000 K, held it at 3200 K for 4.5 ps, cooled it to 1400 K in 9 ps and then to 100 K, and relaxed it. r²SCAN at 500 eV (PAW, Γ point, dipole correction) then relaxed it for up to 12 steps, towards 0.12 eV/Å. Atoms tagged 0 stayed where the potentials put them, and those tagged 2 moved as one body. The undoped stacks' and crystalline oxides' values were calculated beforehand in the DFT code, with the same PAW files. A threshold shift is the vacuum step of a blank, which is the same stack with a layer of HfO₂, less this stack's.", "check_against_measurements": "This method missed its check: for six elements, differences between mean shifts were 0.32 V off, where 0.25 was allowed and predicting no change gives 0.44. That supports a large change's direction, and not its size. The other quantities are unchecked. No measured shift was compared for Be. No measured shift was compared for Zr.", "limits": "There is no silicon channel, gate metal or fixed charge, and the layer was put at the interface by hand. The potentials have no explicit long-range electrostatics. PET-MAD's energies favour large dipoles more than r²SCAN's do, so it probably exaggerates differences between layers. The slab's free faces can set its gap. The melt's height is fixed by an assumed volume for each oxide, which the added thickness mostly repeats.", "note": "This is one small glass. Its step scatters from glass to glass by 0.6 to 1.2 V, depending on the layer, so only the mean of many is a prediction. A state's shares are as the DFT code divides it among the atoms, and another division would give other shares.", "zero_of_the_shifts": "The blank only adds HfO₂ to HfO₂, which should shift nothing, yet its vacuum step lies 0.26 ± 0.05 V from that of the stack with no layer, for an unknown cause. So the zero of these shifts is unsure by about that much, and those from the blank were mostly more negative than the measured ones.", "threshold_shift_of_all_cells_V": {"mean": 0.034, "standard_error": 0.067, "cells": 128, "mean_from_the_stack_with_no_layer": 0.299}, "r2SCAN": {"vacuum_step_hafnia_less_silica_eV": -2.001, "slab_gap_eV": 4.099, "highest_filled_state_shares": {"O": 0.94, "Si": 0.03, "Hf": 0.0, "Zr": 0.02, "Be": 0.0}, "lowest_empty_state_shares": {"O": 0.4, "Si": 0.0, "Hf": 0.6, "Zr": 0.0, "Be": 0.0}, "threshold_shift_V": 0.5, "largest_force_left_eV_per_angstrom": 0.102, "dopants": {"Be": {"effective_coordination_number": 3.03, "oxygen_bond_angstrom": 1.551, "share_of_its_oxygens_on_Si": 0.27, "share_of_its_oxygens_on_Hf": 0.73}, "Zr": {"effective_coordination_number": 4.87, "oxygen_bond_angstrom": 2.049, "share_of_its_oxygens_on_Si": 0.65, "share_of_its_oxygens_on_Hf": 0.47}}, "Si_O_Si_bridges": 41, "oxygens_on_one_Si": 14, "O_O_bonds": 0}, "structure_from_the_learned_potentials": {"cell_angstrom": [10.5, 10.5, 29.0], "elements": "O Si O O O O Si O O O Si O O O Si O O Si O Si O Si O O O Si O Si Si O Si Si O O O O Si O O O O O Si O O O O O Si Si Si Si O O O O O O O O Si O O Si Si Si O O Si O Si O O Hf O Hf Hf Hf Hf O Hf O Hf Hf O O Hf O Hf O Hf O Hf O O Hf O O O Hf O Hf O O O O O O O O O O Hf O O O O O O O O O O O Hf Hf Hf O Hf O O Hf O O O O Hf O Hf O Hf O O O O O Zr O O Be O O O Zr O Be Be O Be O Zr O O Zr", "tags": "01010000100110100100010101110100001000111101111011010101101111101001001111221122122112121211222211111221222112212122211112221221111212111222212111111111111111111111", "positions_angstrom": [[2.121, 7.28, 5.496], [6.405, 8.579, 10.222], [10.264, 1.556, 8.231], [1.174, 7.262, 16.171], [2.691, 8.242, 7.985], [8.355, 8.876, 7.05], [4.831, 10.38, 6.379], [0.05, 10.174, 6.27], [8.087, 0.35, 15.551], [6.27, 8.581, 8.618], [0.687, 0.964, 7.007], [3.241, 10.448, 12.505], [1.531, 2.716, 10.134], [10.127, 7.461, 5.867], [5.356, 8.866, 15.747], [0.096, 8.623, 8.283], [5.405, 4.219, 6.646], [5.437, 5.818, 10.497], [1.073, 3.748, 7.836], [0.381, 2.865, 8.99], [3.674, 9.359, 5.801], [9.292, 2.559, 11.197], [3.021, 3.514, 5.973], [7.749, 9.362, 10.678], [0.8, 4.905, 5.512], [0.948, 6.168, 14.895], [0.083, 5.075, 15.746], [2.339, 1.086, 13.254], [0.868, 6.426, 6.079], [8.42, 10.382, 13.05], [1.425, 3.586, 6.26], [3.498, 0.993, 8.602], [4.831, 1.484, 5.905], [4.603, 10.494, 7.972], [5.042, 9.19, 10.848], [6.742, 6.724, 6.888], [9.913, 8.779, 6.82], [4.023, 2.496, 8.204], [3.622, 0.818, 10.183], [1.868, 4.952, 11.573], [10.085, 8.813, 11.786], [6.187, 2.936, 13.839], [6.857, 8.356, 7.132], [3.969, 6.32, 10.983], [6.357, 7.671, 15.538], [9.527, 3.344, 9.775], [5.966, 4.648, 11.542], [1.055, 6.288, 7.698], [2.39, 6.449, 11.273], [6.918, 3.9, 12.657], [1.317, 7.613, 8.588], [0.54, 8.077, 12.888], [0.813, 2.128, 5.857], [3.79, 8.528, 15.517], [2.126, 0.716, 7.75], [2.574, 2.591, 12.602], [0.77, 0.842, 13.038], [6.137, 9.443, 6.136], [9.415, 0.934, 10.939], [1.524, 7.077, 10.057], [4.423, 0.085, 11.407], [10.464, 3.222, 12.119], [2.351, 5.677, 14.39], [5.452, 5.758, 7.259], [8.954, 9.992, 11.544], [3.242, 7.932, 6.468], [4.287, 6.706, 6.652], [6.498, 7.029, 10.692], [4.372, 2.923, 6.661], [5.309, 5.519, 8.866], [1.516, 3.376, 11.645], [2.004, 7.594, 12.37], [2.526, 1.792, 17.565], [7.334, 5.684, 18.164], [2.487, 3.42, 21.483], [4.237, 4.834, 21.969], [5.557, 3.545, 15.898], [9.623, 3.417, 19.319], [4.237, 10.081, 21.982], [5.991, 5.946, 21.689], [6.09, 8.634, 19.24], [9.486, 3.416, 21.487], [0.737, 4.831, 21.969], [2.333, 8.516, 19.393], [2.232, 4.465, 17.68], [2.487, 0.694, 21.686], [9.411, 8.776, 19.376], [4.236, 8.707, 23.454], [0.749, 0.795, 18.11], [7.733, 3.458, 23.442], [4.264, 0.63, 18.012], [7.959, 7.574, 18.6], [9.488, 2.165, 23.071], [2.486, 8.668, 21.499], [4.233, 3.462, 23.44], [0.738, 10.08, 21.982], [0.706, 9.097, 14.141], [5.465, 9.345, 17.361], [8.044, 2.172, 19.389], [0.855, 5.8, 17.868], [9.839, 2.249, 17.553], [7.739, 4.832, 21.972], [0.736, 6.266, 23.5], [7.642, 9.72, 19.933], [4.238, 1.023, 23.499], [5.984, 3.422, 21.485], [5.984, 8.669, 21.499], [0.794, 4.758, 19.802], [7.632, 4.603, 19.852], [0.738, 1.022, 23.501], [0.74, 3.46, 23.44], [0.828, 2.202, 19.589], [2.487, 7.413, 23.078], [4.112, 4.682, 19.869], [7.742, 6.266, 23.503], [9.487, 0.689, 21.691], [5.989, 0.694, 21.689], [5.833, 4.09, 17.9], [9.381, 5.027, 18.008], [2.71, 0.905, 14.837], [0.762, 9.934, 19.828], [9.488, 5.944, 21.685], [9.485, 8.665, 21.498], [4.237, 6.267, 23.498], [6.12, 2.88, 19.475], [7.736, 10.079, 21.984], [5.987, 2.17, 23.07], [0.57, 0.174, 16.146], [2.545, 3.335, 19.264], [9.459, 2.436, 14.478], [2.434, 9.731, 17.75], [2.488, 2.17, 23.068], [4.25, 9.584, 19.724], [2.486, 5.946, 21.684], [4.2, 2.039, 19.506], [5.605, 6.706, 18.88], [8.045, 1.171, 17.409], [7.737, 1.02, 23.504], [9.489, 7.412, 23.078], [0.737, 8.707, 23.454], [5.989, 7.415, 23.08], [0.491, 7.537, 18.956], [7.732, 8.706, 23.456], [4.782, 1.632, 16.348], [5.632, 10.06, 14.692], [7.289, 5.359, 16.151], [9.937, 0.53, 14.514], [5.036, 5.326, 15.003], [5.68, 0.822, 12.106], [3.241, 2.026, 15.861], [2.962, 6.828, 18.683], [7.509, 2.806, 16.284], [3.555, 3.466, 15.408], [8.822, 4.093, 15.259], [10.49, 6.748, 13.688], [3.526, 4.889, 14.852], [6.231, 6.214, 15.331], [7.826, 2.813, 11.829], [4.208, 5.989, 19.048], [7.895, 4.804, 13.577], [6.72, 0.852, 13.815], [6.218, 1.079, 18.385], [9.406, 10.212, 18.04], [1.983, 9.194, 15.715]]}, "structure_after_r2SCAN": {"cell_angstrom": [10.5, 10.5, 29.0], "elements": "O Si O O O O Si O O O Si O O O Si O O Si O Si O Si O O O Si O Si Si O Si Si O O O O Si O O O O O Si O O O O O Si Si Si Si O O O O O O O O Si O O Si Si Si O O Si O Si O O Hf O Hf Hf Hf Hf O Hf O Hf Hf O O Hf O Hf O Hf O Hf O O Hf O O O Hf O Hf O O O O O O O O O O Hf O O O O O O O O O O O Hf Hf Hf O Hf O O Hf O O O O Hf O Hf O Hf O O O O O Zr O O Be O O O Zr O Be Be O Be O Zr O O Zr", "tags": "01010000100110100100010101110100001000111101111011010101101111101001001111221122122112121211222211111221222112212122211112221221111212111222212111111111111111111111", "positions_angstrom": [[2.121, 7.28, 5.496], [6.288, 8.632, 10.225], [10.264, 1.556, 8.231], [0.847, 7.482, 16.179], [2.691, 8.242, 7.985], [8.355, 8.876, 7.05], [4.831, 10.38, 6.379], [0.05, 10.174, 6.27], [7.848, 0.548, 15.541], [6.27, 8.581, 8.618], [0.687, 0.964, 7.007], [3.08, 10.522, 12.52], [1.484, 2.769, 10.174], [10.127, 7.461, 5.867], [5.072, 9.072, 15.787], [0.096, 8.623, 8.283], [5.405, 4.219, 6.646], [5.325, 5.879, 10.48], [1.073, 3.748, 7.836], [0.381, 2.865, 8.99], [3.674, 9.359, 5.801], [9.18, 2.666, 11.153], [3.021, 3.514, 5.973], [7.599, 9.45, 10.703], [0.8, 4.905, 5.512], [0.653, 6.376, 14.913], [-0.217, 5.29, 15.759], [2.152, 1.16, 13.246], [0.868, 6.426, 6.079], [8.247, 10.509, 13.048], [1.425, 3.586, 6.26], [3.498, 0.993, 8.602], [4.831, 1.484, 5.905], [4.603, 10.494, 7.972], [4.914, 9.238, 10.843], [6.742, 6.724, 6.888], [9.913, 8.779, 6.82], [4.023, 2.496, 8.204], [3.519, 0.839, 10.183], [1.774, 5.024, 11.645], [9.954, 8.959, 11.755], [5.984, 3.058, 13.788], [6.857, 8.356, 7.132], [3.848, 6.383, 10.945], [6.062, 7.852, 15.637], [9.496, 3.386, 9.718], [5.81, 4.701, 11.516], [1.055, 6.288, 7.698], [2.28, 6.513, 11.297], [6.771, 3.996, 12.628], [1.317, 7.613, 8.588], [0.397, 8.217, 12.855], [0.813, 2.128, 5.857], [3.514, 8.711, 15.566], [2.126, 0.716, 7.75], [2.441, 2.66, 12.631], [0.574, 0.97, 13.018], [6.137, 9.443, 6.136], [9.258, 1.038, 10.92], [1.423, 7.095, 10.066], [4.283, 0.122, 11.425], [10.337, 3.328, 12.094], [2.069, 5.908, 14.44], [5.452, 5.758, 7.259], [8.798, 10.11, 11.544], [3.242, 7.932, 6.468], [4.287, 6.706, 6.652], [6.368, 7.094, 10.735], [4.372, 2.923, 6.661], [5.309, 5.519, 8.866], [1.404, 3.455, 11.666], [1.853, 7.683, 12.359], [2.168, 2.037, 17.548], [6.966, 5.944, 18.107], [2.094, 3.686, 21.46], [3.844, 5.1, 21.946], [5.252, 3.739, 15.832], [9.253, 3.669, 19.287], [3.844, 10.347, 21.96], [5.598, 6.212, 21.666], [5.716, 8.865, 19.244], [9.093, 3.682, 21.464], [0.344, 5.097, 21.946], [1.949, 8.773, 19.385], [1.876, 4.722, 17.675], [2.094, 0.96, 21.664], [9.026, 9.035, 19.354], [3.843, 8.973, 23.432], [0.389, 1.047, 18.084], [7.34, 3.724, 23.419], [3.907, 0.893, 18.017], [7.576, 7.822, 18.61], [9.095, 2.431, 23.048], [2.093, 8.934, 21.476], [3.84, 3.728, 23.417], [0.345, 10.346, 21.96], [0.579, 9.25, 14.098], [5.161, 9.613, 17.376], [7.671, 2.449, 19.359], [0.499, 6.061, 17.865], [9.472, 2.494, 17.523], [7.346, 5.098, 21.95], [0.344, 6.532, 23.477], [7.26, 9.99, 19.906], [3.844, 1.289, 23.477], [5.591, 3.688, 21.462], [5.592, 8.935, 21.477], [0.413, 5.018, 19.787], [7.231, 4.884, 19.816], [0.345, 1.288, 23.478], [0.347, 3.726, 23.417], [0.45, 2.459, 19.565], [2.094, 7.679, 23.056], [3.752, 4.942, 19.837], [7.35, 6.532, 23.48], [9.094, 0.955, 21.669], [5.596, 0.96, 21.666], [5.478, 4.339, 17.829], [9.012, 5.274, 17.984], [2.451, 1.025, 14.853], [0.382, 10.196, 19.812], [9.095, 6.21, 21.662], [9.092, 8.931, 21.475], [3.844, 6.533, 23.476], [5.738, 3.17, 19.442], [7.343, 10.345, 21.962], [5.594, 2.436, 23.047], [0.26, 0.346, 16.144], [2.172, 3.587, 19.246], [9.201, 2.62, 14.46], [2.103, 9.983, 17.765], [2.095, 2.436, 23.046], [3.876, 9.842, 19.721], [2.093, 6.212, 21.661], [3.826, 2.308, 19.499], [5.217, 6.952, 18.82], [7.678, 1.394, 17.4], [7.344, 1.286, 23.482], [9.096, 7.678, 23.056], [0.344, 8.973, 23.432], [5.596, 7.681, 23.057], [0.107, 7.809, 18.927], [7.339, 8.972, 23.433], [4.457, 1.852, 16.342], [5.39, 10.242, 14.722], [6.998, 5.546, 16.1], [9.712, 0.731, 14.484], [4.752, 5.526, 14.945], [5.531, 0.882, 12.11], [2.951, 2.222, 15.81], [2.567, 7.074, 18.694], [7.177, 2.988, 16.251], [3.249, 3.662, 15.346], [8.553, 4.261, 15.292], [10.249, 6.94, 13.664], [3.24, 5.096, 14.836], [5.941, 6.41, 15.308], [7.719, 2.945, 11.8], [3.83, 6.235, 18.99], [7.695, 4.928, 13.574], [6.531, 0.984, 13.826], [5.849, 1.362, 18.391], [9.048, 10.462, 18.021], [1.716, 9.394, 15.739]]}, "run_times": ["melt and quench of 2 cells with the learned potential PET-MAD, 64 runs (164 atoms): 2,131 to 5,766 s each on 4 vCPUs (AMD EPYC, Intel Xeon).", "r²SCAN relaxation, 128 runs (164 atoms): 101 to 643 s each on 16 vCPUs (AMD EPYC, Intel Xeon).", "HSE06 single point, 4 runs (164 atoms): 531 to 794 s each on 16 vCPUs (AMD EPYC, Intel Xeon)."]}